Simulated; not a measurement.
{"formula": "LiBiCdF6", "space_group": "P-31c", "property": "band gap", "method": {"name": "HSE06, without phonons or spin–orbit coupling, but for the values that name the coupling", "program": "dft", "known_error": "In our tests on 56 compounds of Tl, Pb or Bi, HSE06 without spin–orbit coupling missed the measured gap by 0.5 eV on average, and was usually too wide."}, "notes": ["HSE06's band edges were sought on its k-mesh, at points where the ground state's bands lie at or near their edges, and where its own levels pointed to a narrower gap. So a place that symmetry doesn't fix is usually taken from those bands, and is only rough.", "The change that spin–orbit coupling makes to the gap is from HSE06 made self-consistent with it.", "In our tests on 16 gaps under 4 eV, HSE06 with the coupling was 0.2 eV narrower than measured on average, and it can be 1 eV narrower in an ionic crystal.", "Coordinates of k are in the reciprocal axes of the conventional cell."], "values": {"band_gap_eV": 5.6, "gap_type": "indirect", "valence_top_at": "near k = (0.34, 0.33, 0.46)", "conduction_bottom_at": "Γ", "least_direct_gap_eV": 5.95, "least_direct_gap_at": "Γ", "band_gap_with_spin_orbit_eV": 5.01, "least_direct_gap_with_spin_orbit_eV": 5.19}, "structure": {"cell": {"a": 5.427, "c": 9.961}, "sites": [["Li", "2c", "1/3", "2/3", 0.25], ["Bi", "2b", 0, 0, 0], ["Cd", "2d", "2/3", "1/3", 0.25], ["F", "12i", 0.0255, 0.3533, 0.1338]], "relaxed_in": "r²SCAN", "starting_structure": "a calculated one from the Alexandria database"}, "ground_state": {"method": "r²SCAN", "program": "dft", "energy_above_hull_meV_per_atom": 58, "band_gap_eV": 4.63, "band_gap_with_spin_orbit_eV": 4.08, "magnetic_order": "none"}, "run_times": {"this_property": ["HSE06 single point with band energies, 2 runs (18 atoms, bands at 2 k-points): 9 s (18 k-points) and 37 s (32 k-points) on 16 vCPUs.", "HSE06+SOC single point with band energies (18 atoms, 18 k-points, bands at 2 k-points): 1.7 min on 16 vCPUs (Intel Xeon).", "Together these used 39 vCPU-minutes."]}}